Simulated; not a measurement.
{"material": "amorphous Sb₁₅Ge₉Te₅₆S₂₀", "nominal_atomic_percent": {"Ge": 9.0, "S": 20.0, "Sb": 15.0, "Te": 56.0}, "how_its_cells_were_made": "A learned potential (a NEP) cooled 6 melts of about 100 atoms (starting temperature 1200 K) at 0.7 K/ps, under 0.3 GPa, and another, PET-MAD, annealed them. VASP, in r²SCAN+rVV10 without spin, then relaxed each glass's atoms and volume at 0 K. The melts were cooled under a load, which was chosen to bring six trial glasses near their measured densities. So fast a quench leaves more disorder than a real glass has, and the composition may really crystallise or unmix.", "cell": "Number 3 of 6. One cell's values scatter about the glass's.", "atoms_in_the_cell": {"Ge": 9, "S": 20, "Sb": 14, "Te": 55}, "structure": {"method": "A learned potential's quench, last relaxed in r²SCAN+rVV10 by our DFT code.", "cubic_cell_side_angstrom": 14.809, "positions_angstrom": {"Ge": [[2.71, 9.98, 3.31], [0.8, 13.11, 12.86], [11.04, 3.82, 10.3], [13.82, 2.88, 12.05], [0.94, 0.92, 5.15], [5.98, 7.77, 13.83], [3.94, 14.66, 6.7], [5.56, 7.98, 2.67], [11.27, 5.38, 12.21]], "S": [[2.26, 14.45, 11.85], [0.4, 7.51, 9.88], [0.38, 13.76, 6.0], [13.45, 5.01, 12.67], [7.05, 7.57, 1.0], [14.53, 8.02, 6.28], [4.62, 9.43, 9.69], [14.56, 1.68, 13.77], [0.78, 2.84, 10.71], [5.26, 9.86, 13.44], [2.78, 0.09, 8.6], [7.26, 7.54, 12.03], [12.01, 1.95, 11.12], [0.67, 13.21, 0.24], [4.07, 9.35, 1.63], [7.68, 1.54, 0.49], [3.12, 8.9, 5.15], [3.18, 1.1, 5.0], [4.52, 6.01, 3.23], [0.16, 2.22, 6.81]], "Sb": [[1.03, 6.99, 4.46], [6.53, 9.89, 11.29], [2.26, 3.62, 2.92], [14.51, 9.73, 10.8], [3.36, 11.56, 9.74], [5.99, 12.3, 2.02], [8.88, 0.22, 2.25], [2.02, 1.95, 12.76], [1.65, 8.16, 7.83], [10.64, 10.01, 5.96], [4.8, 6.13, 5.66], [9.4, 1.83, 13.57], [0.33, 0.17, 8.16], [13.38, 11.54, 0.62]], "Te": [[6.74, 8.96, 4.85], [1.34, 5.33, 0.77], [9.6, 4.74, 14.08], [11.61, 9.16, 1.38], [13.96, 8.43, 13.42], [13.33, 12.95, 11.63], [8.76, 5.38, 5.24], [4.48, 6.03, 9.77], [1.03, 11.01, 8.23], [0.27, 1.51, 2.72], [2.99, 12.56, 3.57], [11.09, 8.0, 11.82], [9.34, 12.48, 5.51], [2.93, 0.27, 0.82], [4.43, 2.58, 1.49], [4.44, 5.67, 13.94], [2.18, 5.23, 6.4], [12.19, 11.1, 8.26], [11.57, 7.17, 8.53], [13.66, 5.13, 4.17], [3.82, 3.57, 8.85], [2.05, 10.8, 12.22], [6.98, 3.63, 11.86], [10.83, 3.28, 2.31], [11.52, 1.07, 0.56], [8.78, 12.45, 1.06], [9.07, 9.38, 3.26], [6.65, 12.84, 8.41], [9.81, 1.63, 6.33], [11.88, 2.01, 4.51], [8.17, 9.48, 7.69], [11.07, 14.06, 7.04], [1.58, 8.48, 14.75], [5.05, 1.99, 10.88], [7.47, 3.48, 3.54], [5.91, 3.46, 5.85], [13.38, 10.79, 4.66], [5.78, 13.14, 11.06], [8.75, 6.93, 8.54], [10.3, 11.39, 10.24], [2.75, 6.41, 11.88], [13.48, 5.19, 1.42], [4.73, 13.34, 14.47], [10.47, 6.88, 3.76], [12.84, 12.95, 3.01], [6.36, 14.58, 3.54], [12.28, 4.58, 8.14], [8.64, 3.11, 9.59], [4.33, 12.17, 6.04], [11.51, 13.11, 13.79], [8.3, 13.5, 12.44], [9.7, 14.11, 10.12], [0.28, 9.38, 2.32], [6.34, 0.62, 7.41], [9.8, 8.74, 14.14]]}}, "density": {"method": "The volume that VASP's r²SCAN+rVV10 gave after the learned potential's quench.", "known_error": "It was about 4% under the measured density in 32 chalcogenide glasses and films.", "g_per_cm3": 5.12}, "thermal_conductivity": {"method": "Calculated by the harmonic theory of Allen and Feldman, in r²SCAN+rVV10 without spin, by our plane-wave PAW DFT code. That relaxed the cell's atoms again at its volume, to 0.003 eV/Å, and found its force constants by perturbation theory, at 300 eV and Γ. They were interpolated to 4×4×4 wavevectors. The long-ranged forces of the Born charges are left out in this cell, where the filled and empty levels at that k-point, which may be a defect's, lie within 0.5 eV, and the levels there are smeared by 0.05 eV. A mode's diffusivity sums its couplings to the others by the heat flux, and we gave that sum's delta function a Gaussian's standard deviation of 0.33 meV, which is four spacings of the lower half of the modes. The modes have Bose–Einstein statistics, and the structure is frozen at every temperature. Anharmonicity, the long free paths of sound waves, any electrons' heat and a film's interfaces are left out.", "known_error": "It usually reads low, and it failed its check on changes. For about 35 chalcogenide glasses and films at room temperature, it gave a median of about 0.75 of the measured value, and 0.6 to 1.15 for eight in ten. Most bulk selenides read about 0.7, as did Ge₂Sb₂Te₅, the best-measured film, while one laboratory's films and two Te-rich glasses mostly read high. It followed the changes among bulk Ge–Ga–Se glasses, but among like tellurides it did worse than assuming none. Other temperatures are unchecked, and many such glasses soften or crystallise below 600 K.", "at_300_k_w_per_m_k": 0.127, "along_x_y_and_z_at_300_k_w_per_m_k": [0.13, 0.122, 0.13], "by_temperature_w_per_m_k": {"100 K": 0.12, "150 K": 0.124, "200 K": 0.126, "250 K": 0.127, "300 K": 0.127, "400 K": 0.128, "500 K": 0.128, "600 K": 0.128}}, "run_times": ["r²SCAN+rVV10 relaxation, perturbation theory and Allen–Feldman sums in our DFT code (98 atoms): 1,133 s on 16 vCPUs (AMD EPYC)."]}